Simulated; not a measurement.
{"formula": "CaCu3O4", "space_group": "Cmmm", "property": "refractive index and optical absorption", "method": {"name": "r²SCAN by independent particles, moved to HSE06's gap, without excitons, local fields, phonons or spin–orbit coupling", "program": "dft", "known_error": "We have no test on magnets, and in our tests on 54 other crystals with direct gaps over 1.2 eV, it missed the refractive index measured below the gap by 3% on average."}, "notes": ["The onsets share the error of HSE06's gap. In our tests on nine magnetic oxides of copper, HSE06's gap was always wider than the measured one, by 1.4 eV on average.", "The remaining notes are on the crystal's structure and ground state.", "r²SCAN can choose the wrong magnetic order, or give one to a crystal that really has none."], "caution": "Some of these results are doubtful; see the notes after them.", "values": {"refractive_index_at_long_wavelengths": 2.32, "electronic_permittivity": 5.4, "refractive_index_at_589_nm": 2.5, "refractive_index_at_589_nm_by_polarisation": {"along a": 2.83, "along b": 2.69, "along c": 1.86}, "birefringence_at_long_wavelengths": 0.746, "birefringence_at_589_nm": 0.97, "abbe_number": 9.1, "onset_of_direct_absorption_at_1_per_μm_eV": 3.41, "onset_above_band_gap_eV": 0.52, "onset_of_direct_absorption_at_10_per_μm_eV": 3.44, "direct_absorption_at_589_nm_per_μm": 0, "efficiency_of_an_ideal_solar_cell_0.5_μm_thick_by_direct_absorption_percent": 1.4}, "structure": {"cell": {"a": 5.421, "b": 10.829, "c": 3.271}, "sites": [["Ca", "2a", 0, 0, 0], ["Cu", "2c", 0.5, 0, 0.5], ["Cu", "4j", 0, 0.2505, 0.5], ["O", "8q", 0.2468, 0.1237, 0.5]], "relaxed_in": "r²SCAN", "starting_structure": "a calculated one from the Alexandria database"}, "ground_state": {"method": "r²SCAN", "program": "dft", "energy_above_hull_meV_per_atom": 67, "magnetic_order": "antiferromagnetic"}, "notes_on_the_results": {"notes": ["Every transition is moved up by 2.32 eV, which makes the least direct gap 3.36 eV, as in HSE06. The band gap in HSE06 is 2.89 eV, and without phonons nothing is absorbed between the two.", "The transition across r²SCAN's least direct gap is forbidden or nearly so: its Kane energy 2|p|²/m is under 0.01 eV. The first transition at that point whose mean Kane energy is 1 eV or more lies 0.10 eV higher. But absorption is strong just above that gap, so the transition across the least direct gap doesn't describe the edge.", "Some polarisation reaches 1 per μm at 3.40 eV, and at 3.67 eV all of them do, a spread of 0.27 eV. By axis, it is first reached at 3.40 eV along a, 3.50 eV along b and 3.67 eV along c.", "Up to 10 eV, the mean ε₂, smoothed, has peaks of 16 at 4.2 eV, 2.7 at 6.5 eV and 4.8 at 8.7 eV.", "Sunlight (AM1.5G) offers 2.5 mA/cm² above the band gap of 2.89 eV, of which a film 500 nm thick on a mirror, with no reflection at its front, absorbs 0.6 by direct transitions. With only the radiative loss of a perfect absorber with that gap, a film's efficiency would be 1.4%. With so indirect a gap a real film also absorbs with a phonon's help, as silicon does, and could be far more efficient. That is as uncertain as the absorption near the edge.", "The shift exceeds the gap that it corrects, so the strength of the absorption near the edge is uncertain. Where that absorption is strong, the index is uncertain too, even at long wavelengths. In a magnet one shift for all transitions is crude, and those within an ion's own shell, which colour many such crystals, are missing.", "The remaining notes are on the crystal's structure and ground state.", "The crystal lies 67 meV per atom above another structure of this formula, one from the Materials Project in space group Pm-3n.", "Without a U, the gap in r²SCAN of a compound with moments on an open d shell can be several times too narrow."]}, "run_times": {"this_property": ["HSE06 single point with band energies (16 atoms, 48 k-points, bands at 7 k-points, spin-polarised): 55 s on 16 vCPUs (AMD EPYC).", "r²SCAN single point with independent-particle optics, 2 runs (16 atoms, 240 k-points, spin-polarised): 22 s (1 k-point for the optics, 31 empty bands) and 7.7 min (54 empty bands) on 16 vCPUs (AMD EPYC).", "Together these used 2.4 vCPU-hours."]}}